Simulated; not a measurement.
{"formula": "CaWO4", "space_group": "I4_1/a", "property": "the band gap as a Kohn–Sham gap plus an explicit derivative discontinuity", "method": {"name": "the GLLB-SC potential, starting from the crystal as relaxed in r²SCAN", "program": "GPAW 26.7.0", "run_in": "GLLB-SC", "in_general": "Kuisma and colleagues' potential (2010) models exact exchange, and jumps when an electron is added. It runs self-consistently on the ground state's structure, in any antiferromagnetic order, without spin–orbit coupling. Against measured gaps (Tran and Blaha's list, 2017), at measured cells, ours err by 0.35 eV without bias for 29 common s–p semiconductors. They average 0.8 eV too high for 19 wide-gap insulators, and 0.9 too low for four copper(I) compounds. GPAW gives the levels and the discontinuity, and our own scripts find the band edges. Any check in JDFTx uses pseudopotentials from an atomic solver of our own, since it can't read GPAW's files."}, "structure": {"origin_choice": 2, "cell": {"a": 5.241, "c": 11.345}, "sites": [["Ca", "4a", 0, 0.25, 0.125], ["W", "4b", 0, 0.25, 0.625], ["O", "16f", 0.1539, 0.0086, 0.7109]], "relaxed_in": "r²SCAN", "starting_structure": "a measured one from the Crystallography Open Database"}, "values": {"band_gap_in_GLLB-SC_in_eV": 6.54, "excess_of_the_least_direct_gap_over_the_band_gap_in_GLLB-SC_in_eV": 0}, "notes_on_the_results": {"notes": ["Band gap in GLLB-SC, by GPAW, on the structure that r²SCAN gave: 6.54 eV, direct, at Γ.", "The Kohn–Sham levels lie 5.09 eV apart, and the derivative discontinuity raises the empty ones by 1.45 eV.", "Band gap in r²SCAN itself, by our DFT code in the ground state: 4.60 eV, direct, at Γ."]}, "run_times": {"this_calculation": ["GPAW, GLLB-SC ground state and band-edge search (12 atoms, 75 k-points): 2.3 min on 16 vCPUs (AMD EPYC)."]}}